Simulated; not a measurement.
{"formula": "Ca3Fe2Ge3O12", "space_group": "Ia-3d", "property": "effective masses", "method": {"name": "r²SCAN+U without spin–orbit coupling or phonons, as the bare bands' conductivity masses, averaged over each edge's carriers at 300 K", "program": "The DFT code and BoltzTraP2 26.3.1"}, "notes": ["The distance to the next band is the least at one k-point, among the states within 0.1 eV of the edge.", "The moments are held in their order, which a real crystal may have lost at 300 K. Another order, even of nearly the same energy, can halve or double a heavy mass.", "These masses can depend strongly on the U, and with the same U two codes differed by a quarter in one of our tests. Real carriers in such a crystal may hop as small polarons, which are left out.", "The remaining notes are on the crystal's structure and ground state.", "In our tests on oxides, the gap in r²SCAN with a U missed measured ones by 0.5 eV on average, and was about as often too wide as too narrow.", "r²SCAN+U can choose the wrong magnetic order, or give one to a crystal that really has none."], "caution": "Some of these results are doubtful; see the notes after them.", "values": {"electron_mass_mₑ": 7.4, "electron_density_of_states_mass_mₑ": 4.4, "effective_density_of_conduction_states_at_300_K_per_cm3": 2.3e+20, "distance_to_the_next_conduction_band_of_its_spin_eV": 0.0, "hole_mass_mₑ": 20, "hole_density_of_states_mass_mₑ": 15, "effective_density_of_valence_states_at_300_K_per_cm3": 1.4e+21, "distance_to_the_next_valence_band_of_its_spin_eV": 0.0}, "structure": {"cell": {"a": 12.339}, "sites": [["Ca", "24c", 0.125, 0, 0.25], ["Fe", "16a", 0, 0, 0], ["Ge", "24d", 0.375, 0, 0.25], ["O", "96h", 0.0341, 0.9485, 0.8477]], "relaxed_in": "r²SCAN+U (U = 2.5 eV on Fe)", "starting_structure": "a measured one from the Crystallography Open Database"}, "ground_state": {"method": "r²SCAN+U", "program": "dft", "energy_above_hull_meV_per_atom": 0, "magnetic_order": "antiferromagnetic"}, "notes_on_the_results": {"notes": ["Four bands of one spin meet at the valence top, to within 5 meV.", "The magnetic cell is twice as large as the crystal's primitive cell. That folds the bands, so the next band can be the same one, brought from another wavevector."], "on_the_method": {"known_error": "We have no test on magnets or on bands as narrow as its electrons' and holes', whose masses depend strongly on the functional and the U, and whose real carriers often hop as small polarons."}}, "run_times": {"this_property": ["r²SCAN+U single point with band energies, 14 runs (160 atoms, 32 k-points, spin-polarised): from 1.9 min (bands at 1 k-point) to 29 min (bands at 64 k-points) on 16 vCPUs (AMD EPYC), summing to 4.5 h.", "BoltzTraP2, band interpolation and Boltzmann transport (160 atoms, 84 bands, 26 irreducible k-points): 7 s on 4 vCPUs (Intel Xeon).", "Together these used 73 vCPU-hours."]}}